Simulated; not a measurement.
{"series": "Loss of NH2 from Sn(NH2)ₙCl₄₋ₙ as a radical, in the gas", "what_changes": "the number of NH2 ligands, n", "about": "These values are gathered from the members' own records, and the series may have further members that aren't given here. A pair of members is compared in the methods that have both. The methods disagree on it if two put it in opposite orders, each by more than any stated margin, and it's otherwise too close to tell if one is within that margin. Signs are counted likewise. A percentage is null where the mean size is within the margin. Agreement between methods doesn't show that they're right.", "quantities": [{"quantity": "the reaction's enthalpy at 298 K, in kJ/mol", "methods_and_checks": ["Single points, in Gaussian bases, on PBE0-D3(BJ) structures, with shared vibrational and spin–orbit terms. CCSD(T) is in a triple-zeta basis, with MP2's correction to quadruple zeta. A member may never have been made. The check that follows covers only the members that are marked as within it. On 36 measured main-group bond enthalpies (nearly all to H, halogens or alkyls, and none of them to Ga or In), ωB97M-V is off by a mean of 10 kJ/mol (3.1%), and passes the marks that were set beforehand."], "members": [{"member": "SnCl3(NH2)", "ωB97M-V": 298.6, "PBE0-D3(BJ)": 285.2, "r²SCAN-D4": 274.1, "ωB97M(2)": 307.9, "CCSD(T)": 302.2}, {"member": "SnCl2(NH2)2", "ωB97M-V": 300.8, "PBE0-D3(BJ)": 285.9, "r²SCAN-D4": 271.7, "ωB97M(2)": 309.4, "CCSD(T)": 303.7}, {"member": "SnCl(NH2)3", "ωB97M-V": 306.1, "PBE0-D3(BJ)": 290.6, "r²SCAN-D4": 273.9, "ωB97M(2)": 313.4, "CCSD(T)": 307.8}, {"member": "Sn(NH2)4", "ωB97M-V": 307.3, "PBE0-D3(BJ)": 290.6, "r²SCAN-D4": 273.3, "ωB97M(2)": 314.6, "CCSD(T)": 310.2}], "agreement": {"margin": 4.0, "all methods": {"on_each_member's_sign": {"agree": 4, "disagree": 0}, "on_each_pair's_order": {"agree": 0, "disagree": 0, "too_close_to_tell": 6}}, "PBE0-D3(BJ) against ωB97M-V": {"on_each_member's_sign": {"agree": 4, "disagree": 0}, "on_each_pair's_order": {"agree": 4, "disagree": 0, "too_close_to_tell": 2}, "mean_difference": -15.1, "mean_absolute_difference_as_percent_of_the_mean_size": 5.0, "mean_absolute_difference_in_changes_between_members_as_percent_of_their_mean_size": 33.4}, "r²SCAN-D4 against ωB97M-V": {"on_each_member's_sign": {"agree": 4, "disagree": 0}, "on_each_pair's_order": {"agree": 0, "disagree": 0, "too_close_to_tell": 6}, "mean_difference": -30.0, "mean_absolute_difference_as_percent_of_the_mean_size": 9.9, "mean_absolute_difference_in_changes_between_members_as_percent_of_their_mean_size": 100.6}, "ωB97M(2) against ωB97M-V": {"on_each_member's_sign": {"agree": 4, "disagree": 0}, "on_each_pair's_order": {"agree": 3, "disagree": 0, "too_close_to_tell": 3}, "mean_difference": 8.12, "mean_absolute_difference_as_percent_of_the_mean_size": 2.7, "mean_absolute_difference_in_changes_between_members_as_percent_of_their_mean_size": 23.2}, "CCSD(T) against ωB97M-V": {"on_each_member's_sign": {"agree": 4, "disagree": 0}, "on_each_pair's_order": {"agree": 4, "disagree": 0, "too_close_to_tell": 2}, "mean_difference": 2.77, "mean_absolute_difference_as_percent_of_the_mean_size": 0.9, "mean_absolute_difference_in_changes_between_members_as_percent_of_their_mean_size": 18.2}}}, {"quantity": "the length of the bond that breaks, in Å", "methods_and_checks": ["Relaxed in PBE0-D3(BJ), in the DFT code. On 33 measured gas-phase bond lengths, PBE0-D3(BJ) is off by a mean of 0.009 Å (0.5%), and passes the marks that were set beforehand."], "members": [{"member": "SnCl3(NH2)", "PBE0-D3(BJ)": 1.997}, {"member": "SnCl2(NH2)2", "PBE0-D3(BJ)": 1.999}, {"member": "SnCl(NH2)3", "PBE0-D3(BJ)": 2.009}, {"member": "Sn(NH2)4", "PBE0-D3(BJ)": 2.022}]}]}